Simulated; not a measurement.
{"formula": "Pd2PtPb", "space_group": "P4/mmm", "property": "band gap", "method": {"name": "HSE06, without phonons or spin–orbit coupling, but for the values that name the coupling", "program": "dft", "known_error": "In our tests HSE06 closed several narrow gaps, of up to 0.3 eV, and an optical one of 0.75 eV. A zero can also be false where the real crystal has a lower symmetry."}, "values": {"band_gap_eV": 0.0, "band_gap_with_spin_orbit_eV": 0.0}, "structure": {"cell": {"a": 4.074, "c": 4.085}, "sites": [["Pd", "2e", 0, 0.5, 0.5], ["Pt", "1a", 0, 0, 0], ["Pb", "1c", 0.5, 0.5, 0]], "relaxed_in": "r²SCAN", "starting_structure": "a calculated one from the Alexandria database"}, "ground_state": {"method": "r²SCAN", "program": "dft", "energy_above_hull_meV_per_atom": 0, "band_gap_eV": 0.0, "band_gap_with_spin_orbit_eV": 0.0, "magnetic_order": "none"}, "notes_on_the_results": {"notes": ["The valence and conduction bands overlap, by at least 0.61 eV.", "When HSE06 is made self-consistent with spin–orbit coupling, any gap is still under 0.05 eV."]}, "run_times": {"this_property": ["HSE06 single point with band energies (4 atoms, 250 k-points, bands at 9 k-points): 22 s on 16 vCPUs (Intel Xeon).", "HSE06+SOC single point with band energies (4 atoms, 250 k-points, bands at 3 k-points): 75 s on 16 vCPUs (Intel Xeon).", "Together these used 26 vCPU-minutes."]}}